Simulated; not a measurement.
{"formula": "Cu8As", "space_group": "I4/mmm", "property": "electric field gradients and quadrupole couplings", "method": {"name": "r²SCAN", "program": "dft", "known_error": "In our tests on 74 crystals, 83 quadrupole couplings of various elements lay typically 10% from the measured ones, and within 25% four times in five, though small ones can be far off."}, "notes": ["The gradients are for atoms at rest. Vzz is the tensor's principal value of largest size. A coupling is the size of eQVzz/h, for the isotope's tabulated quadrupole moment Q (Stone, IAEA, INDC(NDS)-0833, 2021). A site's number counts its element's sites in the structure's order."], "caution": "Some of these results are doubtful; see the notes after them.", "values": {"sites": {"Cu1": {"Vzz_1e21_V_per_m2": -1.26, "asymmetry": 0.05, "Vzz_axis": "at right angles to c", "isotope": "63Cu", "quadrupole_coupling_size_MHz": 6.69, "highest_NQR_line_MHz": 3.35}, "Cu2": {"Vzz_1e21_V_per_m2": 1.47, "asymmetry": 0.46, "Vzz_axis": "at right angles to c (along its bonds to As and Cu)", "isotope": "63Cu", "quadrupole_coupling_size_MHz": 7.84, "highest_NQR_line_MHz": 4.05}, "As": {"Vzz_1e21_V_per_m2": -4.75, "asymmetry": 0.0, "isotope": "75As", "quadrupole_coupling_size_MHz": 35.7, "highest_NQR_line_MHz": 17.8}}}, "structure": {"cell": {"a": 7.694, "c": 3.646}, "sites": [["Cu", "8h", 0.3304, 0.3304, 0], ["Cu", "8i", 0.3368, 0, 0], ["As", "2a", 0, 0, 0]], "relaxed_in": "r²SCAN", "starting_structure": "a calculated one from the Alexandria database"}, "ground_state": {"method": "r²SCAN", "program": "dft", "energy_above_hull_meV_per_atom": 28, "magnetic_order": "none"}, "notes_on_the_results": {"notes": ["At Cu1, a coarser mesh of k-points changes the gradient by 6%.", "By Löwdin's projections, Cu1's d orbitals hold 9.78 electrons, and dxy + dx²−y² − (dxz + dyz)/2 − dz² is −0.02, with z along the axis of Vzz; Cu2's d orbitals hold 9.79 electrons, and dxy + dx²−y² − (dxz + dyz)/2 − dz² is +0.02, with z along the axis of Vzz. These counts move charge from anions to cations, so they compare only between sites with like neighbours, and to about 0.03 electron. A positive imbalance makes Vzz more positive, but uneven p orbitals, which aren't counted, often outweigh it.", "At As, a coarser mesh of k-points may change the gradient by up to a quarter, or by 0.04 × 10²¹ V/m² where it is small."]}, "run_times": {"this_property": ["r²SCAN single point with electric field gradients, 2 runs (9 atoms): 12 s (2,187 k-points) and 19 s (3,993 k-points) on 16 vCPUs (AMD EPYC).", "r²SCAN single point (9 atoms, 1,029 k-points): 35 s on 4 vCPUs (AMD EPYC).", "Together these used 11 vCPU-minutes."]}}